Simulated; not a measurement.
{"formula": "NiTi3Sn2(PO4)6", "space_group": "R3", "property": "piezoelectric response", "method": {"name": "r²SCAN+U (U = 2.4 eV on Ni and 1.4 eV on Ti), from the Berry phases and stresses of strained cells, the Born charges and the vibrations at Γ, at 0 K, with those charges from Berry phases, and with the electronic permittivity in HSE06, in its magnetic order", "program": "dft", "known_error": "In our tests of r²SCAN on three crystals like wurtzite, d₃₃ was 2 to 20% from the measured one, and a soft crystal's coefficients, or those whose electrons' and atoms' parts largely cancel, can be much further off; none of those tests was on a magnet."}, "notes": ["Perturbation theory here doesn't take r²SCAN with spin, so the electronic permittivity, on which k² and g rest in part, is HSE06's. In our tests HSE06's electronic permittivity was 5% below the measured one in MnO, and 7 to 25% below PBEsol+U's in four oxides.", "The coefficients are the independent ones of one domain, in Voigt's notation, with x along a and y in the plane of a and b. e is for a held strain, and d for a free crystal. Both change sign in the inverted crystal.", "The values leave out spin–orbit coupling.", "The remaining notes are on the crystal's structure and ground state.", "In our tests on oxides of divalent Mn or Ni, the gap in r²SCAN with a U was mostly too narrow, by up to 1.8 eV.", "r²SCAN+U can choose the wrong magnetic order, or give one to a crystal that really has none."], "caution": "The crystal's structure or ground state is in some doubt; see the notes after the results.", "structure": {"cell": {"a": 8.331, "c": 23.293}, "sites": [["Ni", "3a", 0, 0, 0.0078], ["Ti", "3a", 0, 0, 0.1949], ["Ti", "3a", 0, 0, 0.4967], ["Ti", "3a", 0, 0, 0.7035], ["Sn", "3a", 0, 0, 0.3338], ["Sn", "3a", 0, 0, 0.877], ["P", "9b", 0.0036, 0.29, 0.0984], ["P", "9b", 0.0523, 0.6715, 0.2675], ["O", "9b", -0.006, 0.8069, 0.5449], ["O", "9b", 0.0644, 0.213, 0.7492], ["O", "9b", -0.0112, 0.8181, 0.2607], ["O", "9b", 0.0887, 0.235, 0.051], ["O", "9b", 0.1788, 0.7281, 0.3195], ["O", "9b", 0.1619, 0.4619, 0.8211], ["O", "9b", 0.1345, 0.4921, 0.1155], ["O", "9b", 0.1883, 0.733, 0.6088]], "relaxed_in": "r²SCAN+U (U = 2.4 eV on Ni and 1.4 eV on Ti)", "starting_structure": "a calculated one from the Materials Project"}, "values": {"largest_longitudinal_e_C_per_m2": 0.71, "largest_longitudinal_d_pC_per_N": 4.6, "largest_shear_d_pC_per_N": 5.3, "size_of_hydrostatic_d_pC_per_N": 9.1, "largest_longitudinal_g_mV_m_per_N": 39.6, "largest_thickness_coupling_k2_percent": 3.5, "largest_shear_thickness_coupling_k2_percent": 1.2, "largest_clamped_film_e31f_C_per_m2": 0.22, "largest_harvesting_figure_GPa": 0.43, "e_C_per_m2": {"e11": 0.0, "e14": 0.0, "e15": -0.24, "e22": 0.03, "e31": -0.41, "e33": -0.71}, "d_pC_per_N": {"d11": -0.1, "d14": 0.0, "d15": -5.2, "d22": 0.5, "d31": -2.4, "d33": -4.4}, "elastic_constants_GPa": {"C11": 103, "C12": 2.1, "C13": 35.9, "C33": 125, "C44": 47.6, "C14": -4.8, "C15": -3.2}}, "ground_state": {"method": "r²SCAN+U", "program": "dft", "energy_above_hull_meV_per_atom": 4, "magnetic_order": "ferromagnetic", "kind_of_order_is_decided_in_this_method": false}, "notes_on_the_results": {"notes": ["The longitudinal e is largest in size along c, at −0.71 C/m². Of that, −0.08 comes from the electrons with the atoms held, and −0.63 from the atoms' shifts, to which the vibration at 133 cm⁻¹ (48% Sn and 41% O, by kinetic energy) gives −0.49.", "A plate's most nearly longitudinal thickness vibration has a coupling k² of up to 3.5%, with the plate's normal along c. Along it, the static permittivity with the cell held is 12.7, and the stiffness against stretching is 125 GPa. A shear thickness vibration's k² is up to 1.2%, with the normal along (x, y, z) = (0.21, 0.98, −0.02). Its motion is along (x, y, z) = (0.07, −0.09, 0.99), with an e of 0.25 C/m² in size and a stiffness at zero field of 47.3 GPa. The static permittivity along that normal is 12.3.", "In a film that its substrate holds in the plane, the transverse coefficient e₃₁,f, which is the charge on its faces for a stretch in the plane, is up to 0.22 C/m² in size, with the film's normal along (x, y, z) = (0.06, 0.42, 0.90). With that normal, e₃₁,f is −0.22 C/m² for a stretch along (x, y, z) = (0.99, −0.10, −0.02), against −0.14 for one across that. Of the −0.22, +0.01 comes from the electrons with the atoms held, and −0.23 from the atoms' shifts, to which the vibration at 133 cm⁻¹ (48% Sn and 41% O, by kinetic energy) gives −0.43. The harvesting figure e₃₁,f²/ε is up to 0.43 GPa, with the normal along (x, y, z) = (0.06, 0.44, 0.90), where the film's relative permittivity is 13.0.", "In size, the largest longitudinal d is 4.6 pC/N, along (x, y, z) = (0.00, −0.54, 0.84). The largest voltage coefficient g of a plate with electrodes on its faces, which is d over the free crystal's permittivity, both along its normal, is 39.6 mV m/N, along (x, y, z) = (0.00, −0.58, 0.81). The largest shear coefficient of any cut is 5.3 pC/N in size, with the field along a, and the shear in a plane that contains the field. The hydrostatic coefficient, which is the polarisation that an equal pressure on all sides gives, is 9.1 pC/N in size. For a field along the polar axis, in whichever sense gives the larger result, the least of the three principal strain coefficients is 2.4 pC/N, so the crystal swells in every direction.", "For comparison, the crystal was relaxed again and calculated wholly in PBEsol, with a U of 6.2 eV on Ni. Its volume there is 0.3% larger. Its gap on the k-mesh is then 2.74 eV. That gives a largest longitudinal e of 0.92 C/m² and d of 6.3 pC/N. That relaxation, and any run in PBEsol with phonons or Berry phases, count in this record's times, but not in its values.", "The remaining notes are on the crystal's structure and ground state.", "The crystal's relaxation moved far from the starting structure.", "The lowest calculated mixture of competing phases rests on the fitted energy of Ni, with which that metal's compounds are usually off by 0.1 eV for each of its atoms, and seldom by over 0.3. Alloys and other metal-rich compounds of Ni are left out in r²SCAN+U, and one of them might lower the mixture.", "The magnetic order is undecided, since the lowest states are too close to rank with confidence. The spins lie 8.3 Å or more apart and hardly couple, so they would be paramagnetic at all but the lowest temperatures."]}, "run_times": {"this_property": ["r²SCAN+U finite-difference Γ-point phonons with their ground state (36 atoms, 25 k-points, spin-polarised): 39 min on 16 vCPUs (Intel Xeon).", "r²SCAN+U single point with Berry-phase polarisation, 78 runs (36 atoms, 3×3×3 k-mesh, spin-polarised): 8 to 78 s each on 16 vCPUs, summing to 55 min.", "HSE06 single point (36 atoms, 9 k-points, spin-polarised): 2.5 min on 16 vCPUs (Intel Xeon).", "HSE06 DFPT permittivity and Born charges with their ground state (36 atoms, 9 k-points, further k-points of its own for the field's response, spin-polarised): 9.5 min on 32 vCPUs (Intel Xeon).", "PBEsol+U single point (36 atoms, 25 k-points, spin-polarised): 38 s on 4 vCPUs (Intel Xeon).", "PBEsol+U single point (36 atoms, 98 k-points, spin-polarised): 52 s on 16 vCPUs (Intel Xeon).", "PBEsol+U relaxation (36 atoms, 25 k-points, spin-polarised, 9 steps): 36 s on 16 vCPUs (Intel Xeon).", "PBEsol+U single point with band energies, 3 runs (36 atoms, 98 k-points, spin-polarised): from 28 s (bands at 45 k-points) to 90 s (bands at 52 k-points) on 16 vCPUs, summing to 2.5 min.", "PBEsol+U DFPT Γ-point phonons, permittivity and Born charges with their ground state (36 atoms, 50 k-points, further k-points of its own for the field's response, spin-polarised): 10 min on 16 vCPUs (Intel Xeon).", "PBEsol+U single point with Berry-phase polarisation (36 atoms, 3×3×3 k-mesh, spin-polarised): 40 s on 4 vCPUs (Intel Xeon).", "PBEsol+U single point with Berry-phase polarisation, 4 runs (36 atoms, 3×3×3 k-mesh, spin-polarised): 14 to 47 s each on 16 vCPUs, summing to 2.2 min.", "Together these used 35 vCPU-hours."]}}